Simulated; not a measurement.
{"molecule": "GeH2(C2H4)", "what": "The cross section and rate for the ionisation of (ethylene)dihydridogermanium by electrons, with its polarisability, in the gas", "formula": "C2H6Ge", "ligands": {"C2H4": "ethylene"}, "about": "Each species is calculated as one molecule in vacuum, in its lowest form found. Molecules are chosen to fill series, and some have never been made.", "series": ["The ions of MH2(C2H4), in the gas", "The ions of GeH2L (L neutral), in the gas"], "method": {"structure": "The lowest form found of the neutral, a singlet, from starts that the learned potential OrbMol-v2 proposed. It was relaxed in ωB97X-D3(BJ), in PySCF.", "cross_section": "The binary-encounter-Bethe (BEB) model of Kim and Rudd (Phys. Rev. A 50, 3954), a formula with no fitted constant, on the binding and kinetic energies of Hartree–Fock orbitals from PySCF 2.15.1. Those are in def2-TZVP. The level with the largest share (96%) of the orbital that ωB97X-D3(BJ)'s ion lacks is moved to ωB97M-V's vertical ionisation energy, as is any that lies above that, and the others keep Hartree–Fock's energies, which are often too deep. The rates depend strongly on those levels, so they're rougher than the peak. It's the total over all the ions that a collision gives, but leaves out excitation followed by autoionisation. Orbitals of like energies are listed together. Atoms beyond Ne have that basis uncontracted, and SBKJC core potentials, after Huo and Kim (Chem. Phys. Lett. 319, 576). Ionisation from those cores is left out.", "on_G₀W₀'s_levels": "The same sum, on ωB97X-D3(BJ)'s orbitals in that basis, with their binding energies from PySCF's G₀W₀ (density-fitted, by analytic continuation), and with no level moved. Each estimates a band of the photoelectron spectrum, without spin–orbit coupling, though beyond about 20 eV a real band often breaks up into satellites. Levels that DFT puts deeper than 40 eV only keep DFT's energies, and are marked so. A level's make-up is Löwdin's, in the free atoms' orbitals.", "dipole_and_polarisability": "ωB97M-V without its VV10 term, in PySCF, with all electrons in x2c-TZVPPall and diffuse functions. The polarisability is the electronic part alone, from the dipole in small static fields."}, "checks_against_measurements": ["On 13 measured peak cross sections of main-group molecules (etchants, CO2 and halides of Si, Ga, Ge and Sn), BEB on Hartree–Fock's levels is off by a mean of 1.54 Å² (20.6%), and it misses the limits that were set beforehand (20% in values, 50% in their differences, and 85% of those with the right sign). Its mean signed error is -9.8%, and its largest is 3.71 Å². Its differences between related molecules are 38% off, and 10 of the 11 that are clearly not zero have the right sign. On those 13, BEB on G₀W₀'s levels is off by 22.7%, and misses the limits too. On 7 more (alcohols, oxides of nitrogen and C2H2), which are too few to judge, the two are off by 12.5% and 20.6%, or 16.1% and 19.5% with a rough value for SiMe4.", "The rates, and the cross sections away from the peak, aren't checked.", "On 240 measured photoelectron bands up to 20 eV, of 50 small closed-shell molecules with no metal (matched in order), G₀W₀ is off by a mean of 0.24 eV (1.6%) and at most 1.0 eV, which passes the limit of 3% that was set beforehand. On 58 measured first bands of closed shells, many with heavy atoms, G₀W₀ is off by a mean of 0.15 eV (1.3%) and at most 0.5 eV, which passes the limit of 3% that was set beforehand. Radicals' aren't checked.", "On 16 measured polarisabilities (of hydrides, halides, three metallocenes and OsO4), ωB97M-V is off by a mean of 0.31 Å³ (3.6%), which passes the limit of 6% that was set beforehand, as do its trends. It had no case like this one, so this counts as unchecked."], "vertical_ionisation_energy_eV": {"ωB97M-V": 8.3, "PBE0-D3(BJ)": 8.33, "r²SCAN-D4": 8.36, "B2GP-PLYP-D3(BJ)": 8.33, "CCSD(T)": 8.43}, "Hartree–Fock_orbitals_[binding_eV,kinetic_eV,electrons]": [[8.0, 13.5, 2, "moved to the ionisation energy"], [11.4, 14.0, 2], [11.6, 23.6, 2], [14.9, 28.9, 2], [16.9, 33.8, 2], [18.4, 11.5, 2], [18.6, 25.1, 2], [22.8, 33.9, 2], [29.5, 38.3, 2], [306.9, 435.9, 4]], "BEB_cross_section_Å²": {"10 eV": 0.564, "12 eV": 1.29, "15 eV": 2.75, "20 eV": 4.93, "30 eV": 7.91, "50 eV": 9.87, "70 eV": 9.96, "100 eV": 9.31, "200 eV": 6.98, "500 eV": 3.92, "1000 eV": 2.34}, "its_peak": {"eV": 61, "Å²": 10.0}, "BEB_rate_coefficient_for_Maxwellian_electrons_m³_per_s": {"kT = 2 eV": {"value": 6.7e-16, "with_the_methods'_highest_and_lowest_ionisation_energies": [6.2e-16, 6.7e-16]}, "kT = 3 eV": {"value": 4e-15, "with_the_methods'_highest_and_lowest_ionisation_energies": [3.8e-15, 4e-15]}, "kT = 5 eV": {"value": 2e-14, "with_the_methods'_highest_and_lowest_ionisation_energies": [2e-14, 2e-14]}, "kT = 10 eV": {"value": 8.5e-14, "with_the_methods'_highest_and_lowest_ionisation_energies": [8.4e-14, 8.5e-14]}}, "on_G₀W₀'s_levels": {"G₀W₀_levels_[binding_eV,kinetic_eV,electrons,make-up]": [[8.3, 14.5, 2, "53% Ge 4p, 20% Ge 4s"], [11.1, 14.3, 2, "59% H 1s, 38% Ge 4p"], [11.4, 24.8, 2, "64% C 2p"], [13.8, 29.2, 2, "51% C 2p, 47% H 1s"], [15.4, 34.2, 2, "69% C 2p, 25% H 1s"], [16.7, 12.0, 2, "49% Ge 4s, 29% H 1s"], [17.0, 25.3, 2, "66% C 2p, 28% H 1s"], [20.3, 34.7, 2, "35% C 2s, 35% H 1s"], [25.3, 38.7, 2, "62% C 2s, 21% H 1s"], [280.6, 435.4, 4, "99% C 1s", "DFT's"]], "BEB_cross_section_Å²": {"10 eV": 0.539, "12 eV": 1.34, "15 eV": 2.89, "20 eV": 5.4, "30 eV": 8.69, "50 eV": 10.7, "70 eV": 10.8, "100 eV": 10.1, "200 eV": 7.5, "500 eV": 4.21, "1000 eV": 2.5}, "its_peak": {"eV": 60, "Å²": 10.9}, "BEB_rate_coefficient_for_Maxwellian_electrons_m³_per_s": {"kT = 2 eV": 6.9e-16, "kT = 3 eV": 4.2e-15, "kT = 5 eV": 2.2e-14, "kT = 10 eV": 9.3e-14}, "agreement": "Its first level, at 8.32 eV, is within 1% of ωB97M-V's vertical ionisation energy. Its peak is 9% above that on Hartree–Fock's levels, and its rate at kT = 3 eV is 5% above theirs."}, "in_ωB97M-V": {"dipole_moment_D": 2.05, "mean_polarisability_Å³": 10.3}, "atoms_in_ωB97X-D3(BJ)_Å": "Ge 0.000 0.000 0.000; H -1.227 0.651 0.733; H -0.688 -1.345 -0.431; C -1.377 0.726 -1.884; C -0.060 1.108 -1.928; H -1.713 -0.185 -2.360; H -2.133 1.369 -1.455; H 0.655 0.560 -2.530; H 0.237 2.106 -1.627", "run_times": ["ωB97X-D3(BJ) relaxations of a neutral species, with its vibrations, and its single points in four functionals and with spin–orbit coupling, and its ions at that structure, its Hartree–Fock orbitals and its dipole in small fields, in PySCF (9 atoms): 243 s on 4 vCPUs (AMD EPYC).", "ωB97X-D3(BJ) single points of a neutral and its cation, with the neutral's Hartree–Fock orbitals and G0W0 levels, in PySCF (9 atoms): 28 s on 4 vCPUs (Intel Xeon)."]}